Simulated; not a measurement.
{"series": "The ions of Rh(NH2)₃₋ₙ(OAc)ₙ, in the gas", "what_changes": "the number of NH2 ligands that OAc replaces, n", "about": "These values are gathered from the members' own records, and the series may have further members that aren't given here. A pair of members is compared in the methods that have both. The methods disagree on it if two put it in opposite orders, each by more than any stated margin, and it's otherwise too close to tell if one is within that margin. Signs are counted likewise. A percentage is null where the mean size is within the margin. Agreement between methods doesn't show that they're right.", "quantities": [{"quantity": "the vertical ionisation energy, in eV", "methods_and_checks": ["Single points in PySCF, in a triple-zeta basis with diffuse functions (quadruple zeta for CCSD(T)), on ωB97X-D3(BJ) structures, with a shared spin–orbit shift and, unless the value is vertical, zero-point energy. A member may never have been made. The check that follows covers only the members that are marked as within it. On 24 measured vertical ionisation energies of transition metals' compounds (d⁰ and d¹⁰ halides and oxides, metallocenes and two carbonyls), ωB97M-V is off by a mean of 0.22 eV (2.3%), which passes the limit of 5% that was set beforehand, as do its trends."], "members": [{"member": "Rh(NH2)3", "ωB97M-V": 7.93, "PBE0-D3(BJ)": 7.73, "r²SCAN-D4": 7.57, "B2GP-PLYP-D3(BJ)": 7.78, "CCSD(T)": 7.9}, {"member": "Rh(NH2)(OAc)2", "note": "ωB97M-V lies 0.37 eV outside the other functionals' range for this value, so the main value is unsure. In smaller compounds of transition metals where it did so, CCSD(T) usually lay towards the others.", "ωB97M-V": 8.58, "PBE0-D3(BJ)": 8.21, "r²SCAN-D4": 7.89, "B2GP-PLYP-D3(BJ)": 8.19}, {"member": "Rh(OAc)3", "note": "ωB97M-V lies 0.41 eV outside the other functionals' range for this value, so the main value is unsure. In smaller compounds of transition metals where it did so, CCSD(T) usually lay towards the others.", "ωB97M-V": 9.16, "PBE0-D3(BJ)": 8.73, "r²SCAN-D4": 8.33, "B2GP-PLYP-D3(BJ)": 8.75}], "agreement": {"margin": 0.05, "all methods": {"on_each_member's_sign": {"agree": 3, "disagree": 0}, "on_each_pair's_order": {"agree": 3, "disagree": 0}}, "PBE0-D3(BJ) against ωB97M-V": {"on_each_member's_sign": {"agree": 3, "disagree": 0}, "on_each_pair's_order": {"agree": 3, "disagree": 0}, "mean_difference": -0.333, "mean_absolute_difference_as_percent_of_the_mean_size": 3.9, "mean_absolute_difference_in_changes_between_members_as_percent_of_their_mean_size": 18.7}, "r²SCAN-D4 against ωB97M-V": {"on_each_member's_sign": {"agree": 3, "disagree": 0}, "on_each_pair's_order": {"agree": 3, "disagree": 0}, "mean_difference": -0.627, "mean_absolute_difference_as_percent_of_the_mean_size": 7.3, "mean_absolute_difference_in_changes_between_members_as_percent_of_their_mean_size": 38.2}, "B2GP-PLYP-D3(BJ) against ωB97M-V": {"on_each_member's_sign": {"agree": 3, "disagree": 0}, "on_each_pair's_order": {"agree": 3, "disagree": 0}, "mean_difference": -0.317, "mean_absolute_difference_as_percent_of_the_mean_size": 3.7, "mean_absolute_difference_in_changes_between_members_as_percent_of_their_mean_size": 21.1}}}, {"quantity": "the adiabatic ionisation energy, in eV", "methods_and_checks": ["Single points in PySCF, in a triple-zeta basis with diffuse functions (quadruple zeta for CCSD(T)), on ωB97X-D3(BJ) structures, with a shared spin–orbit shift and, unless the value is vertical, zero-point energy. A member may never have been made. Each ion has the lowest form that any start reached. Other isomers weren't searched for, and may lie lower. The check that follows covers only the members that are marked as within it. On 23 measured adiabatic ionisation energies of transition metals' compounds (small oxides, carbonyls, Cp compounds and three monofluorides), ωB97M-V is off by a mean of 0.22 eV (2.9%), which passes the limit of 5% that was set beforehand, as do its trends."], "members": [{"member": "Rh(NH2)3", "ωB97M-V": 7.95, "PBE0-D3(BJ)": 7.75, "r²SCAN-D4": 7.6, "B2GP-PLYP-D3(BJ)": 7.81, "CCSD(T)": 7.93}, {"member": "Rh(NH2)(OAc)2", "ωB97M-V": 7.92, "PBE0-D3(BJ)": 7.68, "r²SCAN-D4": 7.54, "B2GP-PLYP-D3(BJ)": 8.09}, {"member": "Rh(OAc)3", "note": "ωB97M-V lies 0.34 eV outside the other functionals' range for this value, so the main value is unsure. In smaller compounds of transition metals where it did so, CCSD(T) usually lay towards the others.", "ωB97M-V": 8.96, "PBE0-D3(BJ)": 8.55, "r²SCAN-D4": 8.22, "B2GP-PLYP-D3(BJ)": 8.61}], "agreement": {"margin": 0.05, "all methods": {"on_each_member's_sign": {"agree": 3, "disagree": 0}, "on_each_pair's_order": {"agree": 2, "disagree": 1}}, "PBE0-D3(BJ) against ωB97M-V": {"on_each_member's_sign": {"agree": 3, "disagree": 0}, "on_each_pair's_order": {"agree": 2, "disagree": 0, "too_close_to_tell": 1}, "mean_difference": -0.283, "mean_absolute_difference_as_percent_of_the_mean_size": 3.4, "mean_absolute_difference_in_changes_between_members_as_percent_of_their_mean_size": 20.2}, "r²SCAN-D4 against ωB97M-V": {"on_each_member's_sign": {"agree": 3, "disagree": 0}, "on_each_pair's_order": {"agree": 2, "disagree": 0, "too_close_to_tell": 1}, "mean_difference": -0.49, "mean_absolute_difference_as_percent_of_the_mean_size": 5.9, "mean_absolute_difference_in_changes_between_members_as_percent_of_their_mean_size": 37.5}, "B2GP-PLYP-D3(BJ) against ωB97M-V": {"on_each_member's_sign": {"agree": 3, "disagree": 0}, "on_each_pair's_order": {"agree": 2, "disagree": 0, "too_close_to_tell": 1}, "mean_difference": -0.107, "mean_absolute_difference_as_percent_of_the_mean_size": 2.7, "mean_absolute_difference_in_changes_between_members_as_percent_of_their_mean_size": 50.0}}}, {"quantity": "the adiabatic electron affinity, in eV", "methods_and_checks": ["Single points in PySCF, in a triple-zeta basis with diffuse functions (quadruple zeta for CCSD(T)), on ωB97X-D3(BJ) structures, with a shared spin–orbit shift and, unless the value is vertical, zero-point energy. A member may never have been made. Each ion has the lowest form that any start reached. Other isomers weren't searched for, and may lie lower. The check that follows covers only the members that are marked as within it. On 36 measured adiabatic electron affinities of transition metals' compounds (mostly oxides and carbonyls, with only two halides), ωB97M-V is off by a mean of 0.20 eV (9.8%), which passes the limit of 12% that was set beforehand, as do its trends."], "members": [{"member": "Rh(NH2)3", "ωB97M-V": 0.72, "PBE0-D3(BJ)": 0.53, "r²SCAN-D4": 0.47, "B2GP-PLYP-D3(BJ)": 0.46, "CCSD(T)": 0.63}, {"member": "Rh(NH2)(OAc)2", "note": "Rh(NH2)(OAc)2⁻ has 1 stretched or broken Rh–O bond (4.13 Å). So this value isn't comparable with an intact ion's.", "ωB97M-V": 2.26, "PBE0-D3(BJ)": 2.11, "r²SCAN-D4": 1.9, "B2GP-PLYP-D3(BJ)": 2.08}, {"member": "Rh(OAc)3", "ωB97M-V": 2.04, "PBE0-D3(BJ)": 1.88, "r²SCAN-D4": 1.65, "B2GP-PLYP-D3(BJ)": 1.93}], "agreement": {"margin": 0.05, "all methods": {"on_each_member's_sign": {"agree": 3, "disagree": 0}, "on_each_pair's_order": {"agree": 3, "disagree": 0}}, "PBE0-D3(BJ) against ωB97M-V": {"on_each_member's_sign": {"agree": 3, "disagree": 0}, "on_each_pair's_order": {"agree": 3, "disagree": 0}, "mean_difference": -0.167, "mean_absolute_difference_as_percent_of_the_mean_size": 10.0, "mean_absolute_difference_in_changes_between_members_as_percent_of_their_mean_size": 2.6}, "r²SCAN-D4 against ωB97M-V": {"on_each_member's_sign": {"agree": 3, "disagree": 0}, "on_each_pair's_order": {"agree": 3, "disagree": 0}, "mean_difference": -0.333, "mean_absolute_difference_as_percent_of_the_mean_size": 19.9, "mean_absolute_difference_in_changes_between_members_as_percent_of_their_mean_size": 9.1}, "B2GP-PLYP-D3(BJ) against ωB97M-V": {"on_each_member's_sign": {"agree": 3, "disagree": 0}, "on_each_pair's_order": {"agree": 3, "disagree": 0}, "mean_difference": -0.183, "mean_absolute_difference_as_percent_of_the_mean_size": 11.0, "mean_absolute_difference_in_changes_between_members_as_percent_of_their_mean_size": 9.7}}}, {"quantity": "the peak of the total cross section for ionisation by electrons, in Å²", "methods_and_checks": ["The binary-encounter-Bethe (BEB) model, on PySCF's Hartree–Fock orbitals with its threshold moved to DFT's ionisation energy, or on G₀W₀'s levels from ωB97X-D3(BJ). Both have core potentials beyond Ne. On 1 measured peak cross section of a transition metal's compound, BEB on Hartree–Fock's levels is off by 0.30 Å² (2.0%), but that is too few to judge."], "members": [{"member": "Rh(NH2)3", "BEB on Hartree–Fock's levels": 13.4, "BEB on G₀W₀'s levels": 16.4}, {"member": "Rh(NH2)(OAc)2", "BEB on Hartree–Fock's levels": 20.7, "BEB on G₀W₀'s levels": 25.3}, {"member": "Rh(OAc)3", "BEB on Hartree–Fock's levels": 24.2, "BEB on G₀W₀'s levels": 29.8}], "agreement": {"BEB on G₀W₀'s levels against BEB on Hartree–Fock's levels": {"on_each_member's_sign": {"agree": 3, "disagree": 0}, "on_each_pair's_order": {"agree": 3, "disagree": 0}, "mean_difference": 4.4, "mean_absolute_difference_as_percent_of_the_mean_size": 22.6, "mean_absolute_difference_in_changes_between_members_as_percent_of_their_mean_size": 24.1}}}, {"quantity": "the mean static electronic polarisability, in Å³", "methods_and_checks": ["ωB97M-V without its VV10 term, in PySCF, with all electrons in x2c-TZVPPall and diffuse functions. The polarisability is the electronic part alone, from the dipole in small static fields. The check that follows covers only the members that are marked as within it. On 16 measured polarisabilities (of hydrides, halides, three metallocenes and OsO4), ωB97M-V is off by a mean of 0.31 Å³ (3.6%), which passes the limit of 6% that was set beforehand, as do its trends."], "members": [{"member": "Rh(NH2)3", "ωB97M-V": 10.7}, {"member": "Rh(NH2)(OAc)2", "ωB97M-V": 16.5}, {"member": "Rh(OAc)3", "ωB97M-V": 19.0}]}]}